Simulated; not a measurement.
{"what": "Modifying a surface, as before an etch: O replaced by 2 Cl, on bare α-MoO₃(010)", "coverage": "9 exchanges in the cell, which is 7.0 per nm², or 1 for each (1×1) cell of the unreconstructed face", "series": "The coverage changes, through 1, 2, 4, 7 and 9 in the cell.", "method": "Plane-wave PAW DFT in our DFT code, with a smooth cutoff centred on 570 eV, a Γ-centred 2×2 mesh, a dipole correction, and Gaussian smearing of 0.02 eV, extrapolated to zero. Slabs and gases were relaxed in r²SCAN+rVV10. RPBE, rev-vdW-DF2 and HSE06 are single points on the r²SCAN+rVV10 structures and lattice, and of those only rev-vdW-DF2 has dispersion. The cell keeps the untreated lattice, so a modified layer can be strained. Energies have no zero-point, thermal or spin–orbit terms, and none is a barrier. Each slab's energy had a search for lower electronic states, spin-polarised ones included (a lighter one in HSE06). Each gas is the lowest of a few shapes, in each functional's own lowest spin, which needn't be the measured ground state.", "starting_surface": "Mo₁₈O₅₄, over 129.2 Å². The slab was cut from the bulk crystal, with one double layer of octahedra, of which the lower Mo and two in three of their O are held. The face's indices are those of the setting Pbnm. The slab is one sheet, which is too thin for a step that removes Mo.", "search": "Basin hopping with short anneals, on the learned potentials PET-MAD-XS and PET-MAD-S (1.6), which have no spin, tried 25,377 structures, with the added atoms on the surface, in its bonds and beneath it. From the lowest, 200 more were tried on another learned potential. The lowest structures at a neighbouring coverage (after a further search) and with other added elements were also tried here, first on a learned potential. The structure shown was missed by this coverage's own search, and made for this case from another coverage's or a like surface's lowest. The surface's own atoms could move, but none was added or lost beyond the exchange, which fixes only the net composition. A structure didn't count if a molecule had come off, if two like added atoms had bonded, if one lay among the held atoms, or if it stood over 6 Å above the starting top. DFT calculated 22 of them and relaxed 18, with PET-MAD-S choosing the optimiser's steps. The lowest in this cell needn't be the real surface's form, nor one that it can reach.", "known_errors": "This surface's values haven't been checked against measurements. On elemental metals, r²SCAN+rVV10 overbound 14 measured adatoms by a mean 12% of their bonds (0.41 eV), and RPBE erred by 5%. Against nine measured enthalpies of reactions among main-group gases, the bare electronic energies were off by a mean 2% (0.16 eV) in r²SCAN+rVV10, 8% in RPBE, 5% in rev-vdW-DF2 and 2% in HSE06. Against four of tungsten's fluorides, which also lack spin–orbit coupling, r²SCAN+rVV10 overbound by a mean 7% (0.9 eV). Removal energies haven't been checked against measurements, and aren't etch rates. They can jump by several eV between coverages, with how well the hole heals. Of about 1,600 whose remaining atoms another calculation also reached, a fifth were over 10% lower with the rest in its lowest known form. RPBE's removal energies can be far below the others'. In one test each on Si, TiN and HfO₂, relaxing the slabs in RPBE at its own volume raised them by 1, 5 and 19% (up to 0.65 eV), which closed under a fifth of that difference. A second search, twice as hard and from another seed, ended over 0.05 eV a cell above or below the first in 3 of 78 plain overlayers, and in 33 of 76 rebuilt layers. Those 33 differed by a median 3% of the mean reaction energy (0.04 eV), and four by over 10%. On the same structures and one k-point, VASP differed from our DFT code by a mean 0.7% in both 173 reaction energies (0.01 eV) and 100 removal energies (0.03 eV). Lower structures can still have been missed. A rebuilt layer's shift of levels depends on the structure that its search ended in, which all the methods share. In 76 such layers a second search moved it by a mean 22% (0.24 eV) in r²SCAN+rVV10, and by up to 2 eV, with a change of sign. It moved 78 plain overlayers' shifts by a mean 4%, and seven of those by 0.05 to 0.5 eV.", "lowest_structure_in_r²SCAN+rVV10": "Back bonds broken in the cell, besides those of the atoms that were exchanged: 3. Added atoms that lie beneath a neighbour: 9. Atoms other than H, N, O, S and halogens that lie over 1.2 Å from the starting places that they best match: 9 Mo (up to 3.2 Å; 9 lifted by over 1.5 Å, and at most 2.5). With so many moved, another matching of the atoms could give far fewer broken and new bonds. Part or all of the modified layer has lifted off, as a free sheet or ribbon of Mo₉O₁₈Cl₁₈ a cell, with no bond to the slab and 3.2 Å from its nearest atom, so all the values are for that, over the surface beneath.", "reaction_energies_eV (negative is downhill)": [{"reaction": "O(surface) + 2 HCl(g) → 2 Cl(surface) + H₂O(g)", "mean_from_the_starting_surface": {"r²SCAN+rVV10": -0.17, "RPBE": -0.05, "rev-vdW-DF2": -0.23, "HSE06": -0.05}, "methods_on_its_sign": "they agree", "mean_from_7_to_9_in_the_cell": {"r²SCAN+rVV10": -0.08, "RPBE": -0.14, "rev-vdW-DF2": -0.34, "HSE06": 0.01}}, {"reaction": "O(surface) + Cl₂(g) → 2 Cl(surface) + 1/2 O₂(g)", "mean_from_the_starting_surface": {"r²SCAN+rVV10": 0.39, "RPBE": 0.5, "rev-vdW-DF2": 0.47, "HSE06": 0.61}, "methods_on_its_sign": "they agree"}], "the_modified_layer": {"about": "All in r²SCAN+rVV10, as means over each group. For the surface's own atoms, two numbers are the values before and after the modification. Bonds are judged by distance. A back bond joins two of the starting surface's atoms, other than H and terminal groups, and counts as broken once it's 25% longer or another atom has gone into it. ICOHP (more negative for a stronger covalent bond, and not a bond energy) and the bond order ICOBI come from our DFT code's own, still provisional projection, and compare only between bonds of the same elements. Bader's charges are left out where their basins are in doubt. Löwdin's depend on the projection, and show only trends.", "added_atoms": [{"atoms": "9 Cl, bonded to 1 Mo, with at least one of those over 0.6 Å above it", "height_over_those_Å": -2.27, "Bader_charge_e": -0.41, "Löwdin_charge_e": -0.21, "Cl–Mo": {"length_Å": 2.304, "ICOHP_eV": -4.32, "ICOBI": 0.82}}, {"atoms": "9 Cl, bonded to 1 Mo", "height_over_those_Å": 2.26, "Bader_charge_e": -0.41, "Löwdin_charge_e": -0.22, "Cl–Mo": {"length_Å": 2.302, "ICOHP_eV": -4.34, "ICOBI": 0.82}}], "lowest_and_highest_added_atom_over_the_starting_top_Å": [-1.38, 3.15], "mean_distance_to_the_nearest_like_added_atom_Å": {"Cl": 3.67}, "the_surface's_atoms": [{"atoms": "9 lifted Mo, bonded to 2 Cl of the added atoms", "rise_Å": 2.54, "Bader_charge_e": [2.8, 2.67], "change_of_Löwdin_charge_e": -0.19, "back_bonds_an_atom": {"before": 4.0, "kept": 2.3, "broken": 0.3, "lost_in_the_exchange": 1.3}, "kept_back_bonds": {"to": "O", "length_Å": [1.988, 1.895], "ICOHP_eV": [-5.28, -7.01], "ICOBI": [0.73, 1.012]}}], "broken_back_bonds_in_the_cell": 3}, "levels_eV": {"about": "The edges are the highest filled and lowest empty levels on the mesh, from the vacuum over the top face. The whole slab's are often states of its untreated back, so the upper half's take only levels with a third or more of their weight above about the starting slab's middle, and can jump by 1 eV or more as a level crosses that share. They are a thin slab's, which may be surface states, and aren't the bulk's ionisation energy or electron affinity.", "edges": {"r²SCAN+rVV10": {"before": {"whole_slab": [-8.9, -6.58], "upper_half": [-8.9, -6.58]}, "after": {"whole_slab": [-6.88, -6.11], "upper_half": [-8.26, -6.11]}}, "HSE06": {"before": {"whole_slab": [-9.62, -6.35], "upper_half": [-9.62, -6.35]}, "after": {"whole_slab": [-7.54, -5.98], "upper_half": [-8.83, -5.98]}}}, "rise_of_the_vacuum_level_over_the_held_atoms'_potential": {"r²SCAN+rVV10": -1.73, "RPBE": -1.63, "rev-vdW-DF2": -1.64, "HSE06": -1.76}}, "other_structures": {"others_that_r²SCAN+rVV10_relaxed_to_within_0.01_to_0.2_eV_a_cell": 0, "some_with_other_sites_or_bonds (which needn't be the next lowest)": [{"r²SCAN+rVV10_energy_above_this_one_eV_a_cell": 0.38, "added_atoms": "12 Cl bonded to 1 Mo; 4 Cl bonded to 2 Mo; 1 Cl bonded to 1 Mo, with at least one of those over 0.6 Å above it; 1 Cl bonded to 2 Mo, with at least one of those over 0.6 Å above it. Broken bonds of the surface's own: 8."}]}, "structure": {"about": "Relaxed in r²SCAN+rVV10, in Cartesian Å, and without its 18 deepest atoms.", "cell": [[11.036, 0.0, 0.0], [0.0, 11.71, 0.0], [0.0, 0.0, 26.0]], "added": ["Cl 4.50 1.84 11.38", "Cl 4.50 5.74 11.38", "Cl 4.50 9.64 11.38", "Cl 0.82 1.91 11.37", "Cl 0.82 5.81 11.37", "Cl 0.82 9.71 11.37", "Cl 8.17 1.92 11.37", "Cl 8.17 5.82 11.37", "Cl 8.17 9.73 11.37", "Cl 8.17 1.92 6.84", "Cl 8.17 5.82 6.84", "Cl 8.17 9.72 6.84", "Cl 0.82 5.81 6.84", "Cl 0.82 1.90 6.84", "Cl 0.82 9.71 6.84", "Cl 4.50 5.74 6.84", "Cl 4.50 1.84 6.84", "Cl 4.50 9.64 6.84"], "others": ["Mo 4.25 5.42 9.11", "Mo 0.57 2.23 9.11", "Mo 4.25 1.52 9.11", "Mo 0.57 6.14 9.11", "Mo 4.25 9.33 9.11", "Mo 0.57 10.04 9.11", "Mo 7.92 2.26 9.11", "Mo 7.92 6.16 9.11", "Mo 7.92 10.07 9.11", "O 4.34 3.72 9.11", "O 4.34 7.62 9.11", "O 4.34 11.53 9.11", "O 0.67 3.93 9.11", "O 0.67 7.84 9.11", "O 0.67 0.03 9.11", "O 8.01 3.96 9.11", "O 8.01 0.06 9.11", "O 2.53 5.73 9.11", "O 2.53 1.82 9.11", "O 8.01 7.87 9.11", "O 2.53 9.63 9.11", "O 9.88 1.93 9.10", "O 9.88 5.84 9.10", "O 9.88 9.74 9.10", "O 6.19 5.86 9.10", "O 6.19 9.76 9.10", "O 6.19 1.95 9.10", "O 0.92 7.76 4.20", "O 0.92 11.67 4.20", "O 0.92 3.86 4.20", "O 4.59 7.76 4.20", "O 4.59 11.66 4.20", "O 4.59 3.86 4.20", "O 8.27 7.76 4.19", "O 8.27 3.86 4.19", "O 8.27 11.67 4.19", "O 2.75 1.87 3.88", "O 2.75 5.77 3.88", "O 2.75 9.67 3.88", "O 6.43 1.87 3.88", "O 6.43 5.77 3.88", "O 6.43 9.67 3.88", "O 10.11 1.87 3.88", "O 10.11 5.77 3.88", "O 10.11 9.67 3.88"]}, "run_times": ["r²SCAN+rVV10 relaxation of the starting surface in our DFT code, with other functionals' single points (72 atoms): 564 s on 16 vCPUs (AMD EPYC).", "r²SCAN+rVV10 relaxations of a gas in our DFT code, with other functionals' single points, 4 runs (2 to 3 atoms): 93 to 800 s each on 8 vCPUs (AMD EPYC).", "r²SCAN+rVV10 relaxations with the treatment undone, in our DFT code (72 atoms): 215 s on 16 vCPUs (Intel Xeon Platinum 8259CL).", "HSE06 single points in our DFT code, from r²SCAN+rVV10's states (72 atoms): 723 s on 32 vCPUs (AMD EPYC 9755).", "basin hopping on the learned potentials PET-MAD-XS and PET-MAD-S (1.6), 3 runs (81 atoms): 2,288 to 3,473 s each on 16 vCPUs (AMD EPYC, Intel Xeon).", "random changes to structures, with no calculation: 8 s on 4 vCPUs (Intel Xeon).", "relaxations with a learned potential, and not DFT, 5 runs (81 atoms): 2 to 22 s each on one shared H100.", "r²SCAN+rVV10 relaxations of a coverage's candidates in our DFT code, with other functionals' single points, 3 runs (81 atoms): 114 to 2,314 s each on 16 vCPUs (AMD EPYC, Intel Xeon Platinum 8259CL).", "HSE06 single points in our DFT code, from r²SCAN+rVV10's states (81 atoms): 35 s on one H100."]}